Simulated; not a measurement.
{"formula": "CdO2", "space_group": "Pa-3", "property": "orbital make-up of the electronic states", "method": {"name": "r²SCAN, with Löwdin's projections of the states", "program": "our DFT code", "known_error": "In our tests on 61 crystals, our DFT code and VASP agreed within 0.05 eV on a centre and 1 point on a share nine times in ten, but another choice of orbitals often changes a share by 10 to 60% of itself, and typically moves a centre by 0.1 eV, or by 0.3 for an early metal's d and 0.7 for a metal's p."}, "notes": ["Our DFT code projects the states on free atoms' orbitals, made orthogonal by Löwdin's method, and our own script averages over energy, so counts and shares are approximate.", "A shell's centre is the mean energy of the middle 80% of its filled states, over all its element's atoms, and its marks are the means around their 10% and 90% points. Its count includes its share of the bonds, so a formally empty shell has one too.", "What a shell has below the lowest energy that is counted, as in the 2s bands of N, O and F, is left out, so its count can be short.", "In our tests against measurement (in arXiv:1505.05245 and arXiv:2007.11150), r²SCAN put the d states of Zn and Cd 1.6 to 3.2 eV too high.", "Energies are from the valence-band top, and states are counted down to −12 eV, or −17 for Cd 4d. A shell may have gaps between its marks, so its centre is a mean and needn't be a level. Weight in a distant band can pull a mark far out, and the centre too.", "The shares of the highest filled and the lowest empty state are means over any states that are degenerate with them. Those within 0.3 eV can differ, since a flatter band nearby can outweigh that state.", "The remaining notes are on the crystal's structure and ground state.", "The gap of an oxide of Zn, Cd, In or tetravalent Sn in r²SCAN is often half the real one."], "caution": "Some of these results are doubtful; see the notes after them.", "structure": {"cell": {"a": 5.314}, "sites": [["Cd", "4a", 0, 0, 0], ["O", "8c", 0.4193, 0.4193, 0.4193]], "relaxed_in": "r²SCAN", "starting_structure": "a calculated one from the Materials Project"}, "values": {"filled_shells": {"Cd 4d": {"electrons_per_atom": 10.0, "centre_eV": -7.47, "lower_mark_eV": -8.2, "upper_mark_eV": -5.7}, "O 2p": {"electrons_per_atom": 4.6, "centre_eV": -4.03, "lower_mark_eV": -7.8, "upper_mark_eV": -0.8}}, "shares_within_0.3_eV_of_the_valence_band_top_percent": {"O 2p": 90, "Cd 4d": 9, "the rest": 1}, "shares_within_0.3_eV_of_the_conduction_band_bottom_percent": {"O 2p": 28, "the rest": 71}, "shares_of_the_highest_filled_state_percent": {"O 2p": 91, "Cd 4d": 9, "the rest": 1}, "shares_of_the_lowest_empty_state_percent": {"O 2p": 22, "the rest": 78}}, "ground_state": {"method": "r²SCAN", "program": "our DFT code", "energy_above_hull_meV_per_atom": 177, "magnetic_order": "none"}, "notes_on_the_results": {"notes": ["The rest of the states lies in shells that aren't named, such as most elements' outer s, or in no orbital, as between the atoms. At the conduction-band bottom it is so large that the named shells are a poor description. Most metals' empty p shells aren't projected on, so their neighbours' counts and shares take in part of that weight."]}, "run_times": {"this_property": ["Our DFT code, r²SCAN single point with density of states (12 atoms, 5×5×5 k-mesh, 11×11×11 k-mesh for the density of states): 6 s on 16 vCPUs (AMD EPYC)."]}}